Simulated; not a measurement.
{"formula": "CrNi9Ge2", "space_group": "P4/mmm", "property": "optical response and colour of a metal", "method": {"name": "r²SCAN", "program": "dft", "known_error": "In our tests on 21 metals, its reflectance near 633 nm missed the measured one by 4 percentage points in the median, but by 19 to 28 in copper, TiN and AuAl₂, and in an earlier test by 38 in VN."}, "notes": ["The spectrum is that of independent particles, without local fields or spin–orbit coupling. The free electrons' damping isn't calculated, but taken as 0.1 eV. The transitions between bands are smeared by 0.1 eV, and their lifetimes, which would smooth peaks and dips, are left out.", "A reflectance is a flat surface's at normal incidence, and the colour is that of its mirror reflection in daylight. They and ε are means over polarisations. The film is free-standing and has that mean ε, and the sunlight is AM1.5G. The sphere is far smaller than the wavelength, and a value for a range is a mean over photon energy.", "These are the figures of the magnetic order that is given, and can change much with that order. The plasma energy and colour can be far off if the moments are false.", "The lowest plasmon is taken as the first energy at which ε₁ rises through zero with an ε₂ under 2, or under 5 if that zero is sharp. The strongest peak of energy loss can lie far higher. Over 8 eV ε₁ often grazes zero, so the plasmon can be many eV wide, and another zero could have counted. Its energy hasn't been tested against measurement.", "The remaining notes are on the crystal's structure and ground state.", "r²SCAN puts the magnetic metals Cr, Fe and Co too low in energy beside many of their compounds, so one that has been made can seem unstable, most of all where that element is among its competing phases.", "r²SCAN can give a metal moments that are too large, or that the real one lacks, and can choose the wrong order."], "caution": "The crystal's structure or ground state is in some doubt; see the notes after the results.", "structure": {"cell": {"a": 3.53, "c": 10.579}, "sites": [["Cr", "1a", 0, 0, 0], ["Ni", "1c", 0.5, 0.5, 0], ["Ni", "2e", 0, 0.5, 0.5], ["Ni", "2h", 0.5, 0.5, 0.3335], ["Ni", "4i", 0, 0.5, 0.1653], ["Ge", "2g", 0, 0, 0.333]], "relaxed_in": "r²SCAN", "starting_structure": "a calculated one from the Alexandria database"}, "values": {"unscreened_plasma_energy_of_free_electrons_eV": 2.27, "least_unscreened_plasma_energy_over_polarisations_eV": 1.97, "polarisation_of_plasmon_and_onset": "across c", "lowest_plasmon_eV": 17.45, "interband_onset_eV": null, "reflectance_percent": {"450 nm": 59, "550 nm": 64, "633 nm": 68, "650 nm": 69}, "permittivity_at_633_nm": {"ε1": -13, "ε2": 27}, "interband_ε2": {"0.5 eV": 67, "0.75 eV": 65, "1 eV": 66, "1.25 eV": 57, "1.5 eV": 51, "2 eV": 25, "3 eV": 13, "5 eV": 7.2}, "plasmonic_quality_−ε1/ε2_at_633_nm": 0.47, "colour_CIELAB": {"L*": 84, "a*": 0, "b*": 4, "C*": 4}, "sunlight_absorbed_by_an_opaque_piece_percent": 34, "daylight_through_a_10_nm_film_percent": 18, "width_of_hyperbolic_range_eV": 0.0, "absorption_of_a_small_sphere_in_water_um2_per_um3": {"400 to 700 nm": 14, "700 to 1350 nm": 2.7}, "mean_interband_ε2_from_800_to_2500_nm": 61}, "ground_state": {"method": "r²SCAN", "program": "dft", "energy_above_hull_meV_per_atom": 18, "magnetic_order": "ferromagnetic", "kind_of_order_is_decided_in_this_method": false}, "notes_on_the_results": {"notes": ["The free electrons' plasma energy is 2.27 eV (2.4 across c and 2.0 along c). The plasmon is given for light polarised across c, where the crystal conducts best. That polarisation's ε₁ first rises through zero at 0.34 eV, but with an ε₂ of 94 that is too damped to count as a plasmon. The lowest zero that is sharp, or has little loss, is the plasmon at 17.45 eV.", "For light polarised across c, the ε₂ of the transitions between bands is already over 1 at 0.3 eV, the lowest energy that is looked at, so no onset is given. A clear window, in which it stays under 1 just above the plasmon, is looked for only where the plasmon lies under 5 eV.", "At 633 nm, depending on the polarisation, it reflects 69% across c and 66% along c, a contrast of 3 points.", "The absorption of a small sphere of it in water has no strong, clear peak between 0.5 and 5 eV, but rises to 60 μm² per μm³ by 5 eV. The sphere's plasmon needs ε₁ near −3.5 and a small ε₂.", "From 4.87 eV to 5.66 eV, ε₁ is negative for one polarisation and positive for another, and that is the widest of several such stretches. But to count as hyperbolic it has to be larger in size than ε₂ in both, and no such range is 0.05 eV wide. Within that stretch it comes nearest at 5.11 eV, where ε is 0.54 + 7.3i across c and −0.53 + 7.4i along c.", "The remaining notes are on the crystal's structure and ground state.", "The magnetic order is undecided, since the lowest states are too close to rank with confidence."]}, "run_times": {"this_property": ["r²SCAN single point with independent-particle optics (12 atoms, 784 k-points, 196-point k-mesh for the optics, 200 bands, k·p interpolation between the k-points, spin-polarised): 69 s on 16 vCPUs (AMD EPYC)."]}}